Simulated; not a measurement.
{"material": "amorphous B₄₅N₂₉H₂₆ at 2.031 g/cm³", "family": "covalent amorphous films", "design": {"base": "B", "second": "H", "second_percent": 26, "third": "N", "third_percent": 29, "fourth": null, "fourth_percent": 0, "packing": 73}, "nominal_atomic_percent": {"B": 45.0, "H": 26.0, "N": 29.0}, "method": "One cell of this glass, which learned potentials quenched from the melt and DFT then relaxed. One cell's values scatter about the glass's. Springs hindered gas molecules from forming while it was hot, and where there is Si they also hinder any O from bonding to C or H. The density is an input. So fast a quench leaves far more dangling bonds than a real film has, and the composition may really crystallise or unmix. VASP then calculated the cells in r²SCAN+rVV10 at one k-point, without spin. A cell counts as relaxed if no force is over 0.15 eV/Å. A learned potential proposes how the ions follow a strain or a field, and directions in which it slides are pinned. That can leave one cell's modulus a fifth too high. The moduli are Voigt's averages, an upper bound. Neighbours are counted within 0.4 Å of the sum of their covalent radii but not across four-membered rings, and their means are over the atoms other than hydrogen. The mean bond length averages each kind of bond's median, and leaves out bonds to hydrogen. The formation energy is from the elements' crystals and molecules, whose runs had their own cutoff and k-meshes, with no correction. The electrons' responses are plain r²SCAN's. The spectrum is of independent electrons on a finer mesh, with the empty bands raised by HSE06's shift. The index is at 633 nm, from ε∞ in a finite field, with that spectrum's dispersion. A defect's absorption can pull a cell's index below √ε∞.", "check_against_measurements": {"summary": "Against measurements on deposited films, at their measured densities, this method's mean error, and its root-mean-square error in a change, were: Young's modulus 15% high and 31% (9 cases, and 4 with no value); index 31% high and 76% (10 cases, and 7 with no value); dielectric constant κ 4% low and 23% (13 cases, and 1 with no value). Over amorphous materials of all sorts, they were 1% high and 2% for 50 bond lengths, and 1% high and 13% for 53 coordination numbers. The index did no better than predicting no change. No formation energy or thermal conductivity was compared.", "properties": {"Young's modulus": {"bar": "missed, with an error in a change of 31%, against a bar of 22% and 143% for predicting no change", "least_change_taken_as_resolved": "37%"}, "dielectric constant κ": {"bar": "missed, with an error in a change of 23%, against a bar of 15% and 40% for predicting no change", "least_change_taken_as_resolved": "27%"}, "mean bond length": {"bar": "missed, with an error in a change of 2.7% among films, against a bar of 2% and 22% for predicting no change", "least_change_taken_as_resolved": "4%"}, "mean coordination number": {"bar": "missed, with an error in a change of 13% (15% among films), against a bar of 10% and 69% for predicting no change", "least_change_taken_as_resolved": "17%"}}, "failed": {"refractive index": "an error in a change of 76%, against a bar of 3.5% and 18% for predicting no change"}}, "atoms_in_the_cell": {"B": 54, "H": 31, "N": 35}, "density_g_per_cm3": 2.031, "youngs_modulus_gpa": 166.659, "mean_coordination": 3.831, "mean_bond_length_angstrom": 1.586, "formation_energy_ev_per_atom": -0.538, "pressure_gpa": 1.339, "bulk_modulus_gpa": 117.672, "shear_modulus_gpa": 65.928, "failures": [], "structure_from_the_learned_potential": {"cubic_cell_side_angstrom": 9.668, "positions_angstrom": {"B": [[6.756, 0.303, 3.456], [1.62, 5.105, 7.366], [6.764, 7.572, 5.852], [4.949, 0.923, 7.946], [6.233, 2.62, 0.291], [2.748, 2.546, 8.927], [6.943, 5.855, 0.096], [3.449, 3.468, 0.709], [8.535, 1.934, 7.536], [5.131, 4.55, 3.396], [5.191, 2.651, 7.215], [9.221, 8.327, 6.123], [0.671, 4.48, 1.457], [3.519, 1.776, 7.385], [4.865, 2.739, 1.273], [8.884, 0.722, 2.068], [0.539, 2.634, 5.565], [4.826, 8.094, 7.305], [3.452, 4.346, 8.937], [3.549, 0.866, 8.897], [9.025, 6.406, 2.457], [9.634, 2.334, 0.191], [9.527, 2.36, 2.587], [1.651, 7.591, 5.325], [8.347, 1.04, 5.284], [2.506, 1.374, 6.167], [3.276, 6.339, 3.936], [6.319, 3.458, 8.441], [3.526, 1.736, 0.744], [3.265, 6.81, 9.209], [5.149, 4.148, 0.147], [5.16, 1.134, 0.155], [2.945, 8.964, 8.728], [6.719, 6.549, 3.453], [3.527, 3.513, 7.404], [4.251, 0.381, 4.21], [9.441, 5.688, 9.371], [4.921, 4.312, 8.011], [3.103, 8.926, 4.093], [0.775, 0.328, 4.464], [6.279, 1.765, 8.468], [5.104, 8.148, 3.075], [0.994, 8.039, 3.085], [7.917, 3.796, 8.767], [1.807, 4.952, 5.506], [8.08, 7.291, 8.094], [0.834, 6.603, 7.386], [9.594, 4.382, 3.89], [2.165, 5.591, 8.984], [7.144, 4.626, 4.948], [5.146, 6.506, 1.356], [8.603, 7.996, 4.416], [3.094, 7.566, 1.952], [6.976, 9.45, 7.348]], "H": [[5.233, 5.309, 7.466], [0.907, 4.175, 7.538], [7.507, 5.284, 5.9], [8.646, 0.467, 9.566], [3.083, 4.439, 3.209], [6.206, 7.639, 9.008], [8.375, 1.948, 2.255], [6.192, 2.79, 2.962], [1.553, 2.509, 8.885], [7.825, 6.106, 2.77], [2.746, 3.947, 1.541], [1.365, 0.919, 2.462], [4.325, 1.477, 4.679], [8.939, 6.765, 1.3], [9.082, 3.031, 3.494], [1.864, 8.67, 9.153], [7.012, 3.49, 5.19], [5.06, 6.395, 5.959], [8.453, 4.627, 4.331], [7.198, 2.625, 0.995], [7.397, 8.886, 1.812], [1.231, 7.406, 1.121], [5.602, 2.681, 6.111], [2.909, 1.174, 1.604], [9.02, 7.301, 5.412], [5.559, 0.152, 0.694], [0.532, 0.219, 0.41], [8.228, 4.533, 0.995], [4.647, 2.455, 3.378], [3.534, 5.318, 6.471], [6.538, 1.889, 4.896]], "N": [[5.404, 9.459, 3.525], [1.659, 8.744, 4.269], [3.825, 5.093, 3.439], [0.978, 5.254, 0.244], [8.954, 2.096, 6.178], [7.825, 8.224, 6.91], [0.212, 5.13, 2.671], [7.494, 0.992, 7.916], [1.72, 7.855, 1.888], [2.202, 6.318, 4.868], [7.216, 7.513, 4.526], [0.366, 3.045, 1.364], [7.186, 1.203, 4.528], [0.921, 7.791, 6.536], [5.555, 9.346, 7.396], [3.707, 7.849, 8.202], [2.86, 4.561, 6.474], [7.674, 9.652, 2.416], [8.957, 2.818, 8.661], [0.86, 3.95, 4.966], [9.311, 6.589, 8.252], [9.368, 0.804, 0.552], [7.049, 7.083, 9.062], [9.122, 9.459, 5.075], [5.777, 5.372, 0.748], [5.226, 3.087, 2.802], [3.697, 7.715, 3.383], [0.486, 0.956, 2.985], [9.386, 7.584, 3.29], [8.152, 4.97, 0.069], [5.459, 7.234, 6.347], [5.89, 7.209, 2.376], [6.252, 5.232, 3.946], [3.875, 7.027, 0.919], [1.455, 1.434, 5.342]]}}, "structure_relaxed_by_dft": {"cubic_cell_side_angstrom": 9.668, "positions_angstrom": {"B": [[6.684, 0.309, 3.619], [1.784, 4.988, 7.488], [6.786, 7.548, 5.895], [5.007, 0.938, 7.931], [6.237, 2.671, 0.271], [2.728, 2.476, 8.842], [6.973, 5.882, 0.163], [3.319, 3.434, 0.619], [8.603, 1.97, 7.526], [5.138, 4.558, 3.291], [5.265, 2.7, 7.205], [9.248, 8.285, 6.151], [0.694, 4.441, 1.501], [3.562, 1.801, 7.249], [4.83, 2.763, 1.18], [8.793, 0.708, 2.144], [0.715, 2.517, 5.581], [4.877, 8.098, 7.335], [3.414, 4.41, 8.902], [3.559, 0.879, 8.769], [9.018, 6.378, 2.471], [9.525, 2.342, 0.237], [9.471, 2.342, 2.655], [1.644, 7.532, 5.318], [8.383, 1.014, 5.367], [2.915, 1.134, 5.809], [3.291, 6.368, 3.886], [6.343, 3.513, 8.427], [3.476, 1.735, 0.644], [3.279, 6.881, 9.221], [5.191, 4.197, 0.117], [5.139, 1.15, 0.087], [2.964, 8.99, 8.673], [6.645, 6.583, 3.515], [3.582, 3.484, 7.336], [4.022, 0.496, 4.25], [9.456, 5.659, 9.425], [4.892, 4.373, 8.028], [2.988, 9.003, 3.99], [0.795, 0.296, 4.507], [6.329, 1.819, 8.403], [5.065, 8.248, 3.15], [0.952, 8.024, 3.072], [7.917, 3.832, 8.786], [1.959, 4.864, 5.372], [8.13, 7.273, 8.137], [0.909, 6.547, 7.471], [0.003, 4.438, 3.963], [2.198, 5.633, 9.094], [7.121, 4.573, 4.913], [5.145, 6.581, 1.391], [8.591, 8.008, 4.417], [3.079, 7.632, 1.937], [7.025, 9.448, 7.364]], "H": [[5.242, 5.355, 7.486], [0.997, 4.094, 7.555], [7.403, 5.157, 5.933], [8.475, 0.496, 9.627], [3.105, 4.553, 2.947], [6.282, 7.696, 9.066], [8.29, 1.947, 2.348], [6.127, 2.743, 2.904], [1.543, 2.42, 8.774], [7.829, 6.061, 2.711], [2.648, 3.843, 1.526], [1.303, 0.894, 2.492], [3.904, 1.704, 4.331], [8.98, 6.725, 1.307], [9.051, 3.007, 3.584], [1.9, 8.678, 9.173], [7.16, 3.402, 4.948], [5.115, 6.343, 6.057], [8.576, 4.768, 4.482], [7.175, 2.632, 1.011], [7.26, 8.923, 1.921], [1.213, 7.42, 1.09], [5.655, 2.793, 6.087], [2.872, 1.14, 1.492], [9.038, 7.27, 5.401], [5.559, 0.173, 0.634], [0.374, 0.223, 0.419], [8.225, 4.515, 1.028], [4.561, 2.495, 3.298], [3.584, 5.345, 6.458], [6.487, 1.784, 5.127]], "N": [[5.315, 9.533, 3.66], [1.595, 8.679, 4.266], [3.845, 5.148, 3.32], [0.994, 5.237, 0.301], [9.062, 2.079, 6.176], [7.869, 8.191, 6.947], [0.255, 5.119, 2.717], [7.546, 1.014, 7.875], [1.691, 7.842, 1.881], [2.23, 6.283, 4.825], [7.219, 7.484, 4.572], [0.275, 3.031, 1.417], [7.161, 1.157, 4.697], [0.952, 7.699, 6.552], [5.613, 9.348, 7.397], [3.737, 7.858, 8.186], [2.928, 4.57, 6.431], [7.58, 9.666, 2.537], [8.972, 2.851, 8.669], [0.987, 3.893, 4.948], [9.351, 6.547, 8.288], [9.217, 0.81, 0.605], [7.11, 7.113, 9.126], [9.132, 9.424, 5.117], [5.778, 5.43, 0.787], [5.186, 3.098, 2.724], [3.659, 7.771, 3.38], [0.421, 0.939, 3.019], [9.345, 7.575, 3.28], [8.16, 4.974, 0.114], [5.499, 7.211, 6.397], [5.857, 7.262, 2.458], [6.25, 5.208, 3.926], [3.896, 7.137, 0.918], [1.574, 1.35, 5.322]]}}, "run_times": ["melt and quenches on learned NEPs in LAMMPS, and an anneal on PET-MAD-S 1.6, 6 runs (120 to 122 atoms): 6,236 to 7,207 s each on 4 vCPUs (AMD EPYC).", "r²SCAN+rVV10 relaxation in VASP, 4 runs (120 to 122 atoms): 466 to 952 s each on 16 vCPUs (AMD EPYC).", "r²SCAN response to a field in VASP, 3 runs (120 to 122 atoms): 412 to 586 s each on 16 vCPUs (AMD EPYC, Intel Xeon).", "r²SCAN+rVV10 force constants in VASP, 3 runs (120 to 122 atoms): 601 to 679 s each on 16 vCPUs (AMD EPYC).", "r²SCAN+rVV10 elastic constants in VASP, 4 runs (120 to 122 atoms): 535 to 1,211 s each on 16 vCPUs (AMD EPYC, Intel Xeon).", "HSE06 levels in VASP, 3 runs (120 to 122 atoms): 63 to 75 s each on 16 vCPUs (AMD EPYC).", "r²SCAN optical spectrum in VASP, 3 runs (120 to 122 atoms): 247 to 503 s each on 16 vCPUs (AMD EPYC, Intel Xeon)."]}